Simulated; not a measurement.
{"formula": "Cu2CdSnSe3S", "space_group": "Cm", "property": "a calculation that gave no result", "of": {"calculation": "the study of a defect in DD-RSH-CAM", "settings": {"put": "vacancy", "on": "Se"}}, "method": {"name": "the study of a defect in DD-RSH-CAM, for the crystal as relaxed in r²SCAN", "program": "dft"}, "notes": ["The remaining notes are on the crystal's structure and ground state.", "r²SCAN puts Cu's and Ag's filled d levels too high, so such a compound's gap is typically 0.6 to 1.1 eV too narrow, and can close."], "structure": {"cell": {"a": 8.172, "b": 8.185, "c": 6.962, "beta": 125.59}, "sites": [["Cu", "4b", 0, 0.2357, 0], ["Cd", "2a", 0.4854, 0, 0.4789], ["Sn", "2a", 0.9977, 0, 0.4849], ["Se", "2a", 0.6104, 0, 0.2018], ["Se", "4b", 0.1355, 0.2452, 0.7686], ["S", "2a", 0.0995, 0, 0.2129]], "relaxed_in": "r²SCAN", "starting_structure": "a calculated one from the Open Quantum Materials Database"}, "ground_state": {"method": "r²SCAN", "program": "dft", "energy_above_hull_meV_per_atom": 13, "magnetic_order": "none"}, "notes_on_the_results": {"notes": ["In r²SCAN the crystal has almost no gap, so it has no permittivity from which to take a share of exact exchange."]}}